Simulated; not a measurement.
{"formula": "LiLa4CuO8", "space_group": "Cmmm", "property": "Seebeck coefficient against doping and temperature", "of": {"carriers": "electrons"}, "method": {"name": "Boltzmann equation at a constant relaxation time, on HSE06's bands with spin–orbit coupling, as our own script fitted them to its levels and r²SCAN's", "program": "The DFT code and BoltzTraP2 26.3.1", "known_error": "In our only tests with gaps over 1 eV in r²SCAN, on three oxides and TiCoSb, whose gaps reach 2.2 eV, it fell short of all 14 measured coefficients, typically by a third."}, "notes": ["BoltzTraP2 interpolated the bands from 188 k-points that symmetry leaves distinct, and misses further points near the edges by about 1 meV.", "Each mass is that of one parabolic band with as many electrons and the same conductivity or Seebeck coefficient.", "While one sign of carrier conducts, the coefficient depends on how the relaxation time changes with energy, and not on its length. The second set of values has scattering in proportion to the density of states, which in doped crystals missed measurements by more, nearly always falling short, and sometimes had the wrong sign.", "The highest power factor is sought among the dopings of 10¹⁷ to 10²¹ per cm³ that give the coefficient the carriers' own sign, and leave the Fermi level within 0.5 eV of the gap.", "Doping only moves the Fermi level in the static crystal's bands, which is crude at 10²¹ per cm³. Phonon drag and polarons are left out, and whether the crystal can be so doped or so heated isn't calculated.", "The remaining notes are on the crystal's structure and ground state.", "In our tests on oxides and fluorides of Cu or Ag that is beyond divalent, the gap in r²SCAN was typically 45 to 65% narrower than HSE06's, which may itself be too wide."], "caution": "Some of these results are doubtful; see the notes after them.", "values": {"net_doping_per_cm3": [1e+18, 1e+19, 1e+20, 1e+21], "seebeck_coefficient_microvolt_per_K": {"300 K": [-667, -469, -270, -82], "600 K": [-726, -527, -329, -133], "900 K": [-758, -560, -361, -162]}, "seebeck_coefficient_with_scattering_by_density_of_states_microvolt_per_K": {"300 K": [-664, -466, -268, -80], "600 K": [-720, -522, -324, -125], "900 K": [-751, -552, -354, -154]}, "seebeck_coefficient_by_axis_microvolt_per_K": {"a": {"300 K": [-667, -469, -271, -82], "600 K": [-725, -527, -328, -132], "900 K": [-757, -559, -360, -161]}, "b": {"300 K": [-624, -425, -225, -10], "600 K": [-656, -457, -257, -40], "900 K": [-680, -482, -282, -76]}, "c": {"300 K": [-668, -469, -271, -83], "600 K": [-727, -528, -330, -134], "900 K": [-759, -561, -362, -164]}}, "conductivity_over_relaxation_time_1e18_per_ohm_m_s": {"300 K": [0.01, 0.1, 1.0, 10], "600 K": [0.0099, 0.099, 0.99, 9.8], "900 K": [0.0096, 0.096, 0.96, 9.4]}, "conductivity_over_relaxation_time_by_axis_1e18_per_ohm_m_s": {"a": {"300 K": [0.014, 0.14, 1.4, 14], "600 K": [0.014, 0.14, 1.4, 14], "900 K": [0.014, 0.14, 1.4, 13]}, "b": {"300 K": [0.00019, 0.0019, 0.019, 0.098], "600 K": [0.00012, 0.0012, 0.012, 0.069], "900 K": [8.4e-05, 0.00084, 0.008, 0.052]}, "c": {"300 K": [0.016, 0.16, 1.6, 16], "600 K": [0.016, 0.16, 1.6, 15], "900 K": [0.015, 0.15, 1.5, 15]}}, "fermi_level_above_the_conduction_band_bottom_eV": {"300 K": [-0.15, -0.09, -0.02, 0.08], "600 K": [-0.33, -0.21, -0.09, 0.07], "900 K": [-0.53, -0.35, -0.17, 0.05]}, "conductivity_mass_in_electron_masses": {"300 K": [2.8, 2.8, 2.8, 2.8], "600 K": [2.8, 2.8, 2.8, 2.9], "900 K": [2.9, 2.9, 2.9, 3.0]}, "seebeck_mass_in_electron_masses": {"300 K": [3.8, 3.8, 3.7, 2.9], "600 K": [3.0, 3.0, 3.0, 2.6], "900 K": [2.6, 2.6, 2.6, 2.3]}, "highest_power_factor_over_relaxation_time_1e10_W_per_m_K2_s": {"300 K": 9.4, "600 K": 18, "900 K": 25}, "doping_at_that_power_factor_per_cm3": {"300 K": 3e+20, "600 K": 6e+20, "900 K": 9e+20}, "seebeck_coefficient_at_that_power_factor_microvolt_per_K": {"300 K": -169, "600 K": -171, "900 K": -176}, "gap_of_these_bands_eV": 2.64}, "structure": {"cell": {"a": 5.267, "b": 13.195, "c": 5.259}, "sites": [["Li", "2a", 0, 0, 0], ["La", "4i", 0, 0.3609, 0], ["La", "4j", 0, 0.1377, 0.5], ["Cu", "2c", 0.5, 0, 0.5], ["O", "4i", 0, 0.1785, 0], ["O", "4j", 0, 0.3149, 0.5], ["O", "8o", 0.2578, 0, 0.2561]], "relaxed_in": "r²SCAN", "starting_structure": "a measured one from the Crystallography Open Database"}, "ground_state": {"method": "r²SCAN", "program": "dft", "energy_above_hull_meV_per_atom": 0, "magnetic_order": "none"}, "notes_on_the_results": {"notes": ["The bands are r²SCAN's, corrected by a fit to HSE06's own levels at 52 k-points. Near the edges the fit misses a point that is left out of it by about 19 meV, on average.", "The bands have a gap of 2.64 eV, against a gap of 1.14 eV in r²SCAN with spin–orbit coupling. HSE06 places f bands only roughly, so these results would be unreliable if the narrow f bands of La lay near a band edge, which this calculation doesn't tell.", "Within 0.3 eV of their bottom, the conduction bands have minima at the zone-boundary point k = (0.5, 0.5, 0.5) (one valley). Here k is in the reciprocal axes of the conventional cell. Near the valence band's top the fit misses one of HSE06's own levels by 40 meV. Valleys with a barrier of under 15 meV between them count as one.", "The values without an axis are for grains of all orientations side by side. It can conduct under 5% as well along b as it does at best, so the coefficient there is of little use.", "The remaining notes are on the crystal's structure and ground state.", "Learned potentials relaxed some other structures of this formula and put them higher, and DFT didn't calculate them, so one may still be lower."]}, "run_times": {"this_property": ["r²SCAN+SOC single point with band energies, 6 runs (14 atoms, 75 k-points): from 10 s (bands at 10 k-points) to 27 s (bands at 81 k-points) on 16 vCPUs (AMD EPYC), summing to 2.0 min.", "Gaussian-process model of a hybrid's correction to the bands, 4 runs: 1 to 2 s each on 4 vCPUs (Intel Xeon), summing to 5 s.", "HSE06+SOC single point with band energies, 3 runs (14 atoms, 24 k-points, light settings): from 76 s (bands at 12 k-points) to 1.9 min (bands at 18 k-points) on 16 vCPUs (AMD EPYC), summing to 4.6 min.", "BoltzTraP2, band interpolation and Boltzmann transport (14 atoms, 12 bands, 188 irreducible k-points): 4 s on 4 vCPUs (Intel Xeon).", "BoltzTraP2, band interpolation and search for valleys (14 atoms, 12 bands, 188 irreducible k-points): 2 s on 4 vCPUs (Intel Xeon).", "Together these used 1.8 vCPU-hours."]}}